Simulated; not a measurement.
{"formula": "AgAuF4", "space_group": "I4/mcm", "property": "point defect", "of": {"defect": "Co on Ag's site"}, "method": {"name": "r²SCAN supercell at one k-point, searched from several starting structures in PBEsol, corrected for its size, and set against HSE06's band edges", "program": "VASP 6.6.1, with our DFT code for the band edges and the permittivity, and pydefect 0.10.1 for the correction", "known_error": "Twenty-nine levels of Ti to Cu, nearly all in tetrahedral semiconductors, were 0.2 eV from measured ones on average, but both in gaps of over 3.5 eV were 0.8 too high; formation energies were 0.5 eV off for Schottky and Frenkel pairs, nearly all in halides, and a like calculation of neutral oxygen vacancies was 0.8 eV off."}, "notes": ["Charges from +4 to −2 were calculated, in a supercell of 60 atoms whose images lie 10.5 Å apart. There, at one mean-value k-point, away from Γ, VASP relaxed 36 defect structures with PBEsol, and then, with r²SCAN, the best at each charge that the defect held. A relaxation stops, often at its first step in the second functional, once it is predicted to gain under 4 meV more in the first or 8 meV in the second, and that gain is counted. One that runs out of steps may have up to 50 meV left. The size correction (after Kumagai and Oba) uses a static permittivity of 5.6 to 6.9 by axis.", "The band edges are HSE06's, by our DFT code, 2.7 eV apart. Aligned by the mean electrostatic potential, HSE06's valence-band top lies 0.91 eV below r²SCAN's, and its conduction-band bottom 0.59 eV above r²SCAN's, whose gap is 1.17 eV with the supercell's settings. These values leave out spin–orbit coupling, which narrows the ground state's gap by 0.03 eV. Unless it is said below, a deep level stays put while those edges move, so its depth changes by that edge's shift.", "Only the nearest neighbours are listed, so longer bonds may be left out.", "The remaining notes are on the crystal's structure and ground state.", "r²SCAN puts Cu's and Ag's filled d levels too high, so such a compound's gap is typically 1 to 2 eV too narrow, and can close."], "caution": "Some of these results are doubtful; see the notes after them.", "values": {"stable_charges": null, "transition_levels": null, "formation_energy_with_fermi_level_at_valence_band_top_eV": null, "formation_energy_with_fermi_level_in_mid_gap_eV": null}, "structure": {"cell": {"a": 5.731, "c": 10.746}, "sites": [["Ag", "4a", 0, 0, 0.25], ["Au", "4d", 0, 0.5, 0], ["F", "16l", 0.1709, 0.6709, 0.1277]], "relaxed_in": "r²SCAN", "starting_structure": "a measured one from the Crystallography Open Database"}, "ground_state": {"method": "r²SCAN", "program": "our DFT code", "energy_above_hull_meV_per_atom": 0, "magnetic_order": "none"}, "notes_on_the_results": {"notes": ["The defect's levels aren't settled, since at a charge of +4, +3 and −2 a run didn't finish or didn't settle.", "The study goes on without counting those runs of the defect, so none of the numbers below is settled. That leaves no calculated state at a charge of +4 and +3, though one there may be stable. It may lie far lower, so any formation energy below may be far too high, and any charge beyond those that were calculated is a guess. As the Fermi level rises through the gap, the defect's charge goes from +1 to 0, then −1. (+1/0) lies 1.39 eV above the valence-band top and 1.28 eV below the conduction-band bottom. (0/−1) lies 1.94 eV above the valence-band top and 0.72 eV below the conduction-band bottom. But one of the defect's orbitals is on the border between those that move with their band edge and those that don't, which leaves its donor level (between 0.70 and 1.28 eV below the conduction-band bottom) and its deepest level (between 0.70 and 1.28 eV from the nearer band edge) unsettled.", "At a charge of +1, with three unpaired electrons and 94% of the atoms' spin on one Co, it has 6 F at 2.06 to 2.12 Å, where Ag had 8 F at 2.50 Å (of which 2 F are now 2.98 to 3.01 Å away), and lies 0.4 Å off the site. At a charge of 0, with two unpaired electrons and 72% of the atoms' spin on one Co, it has 6 F at 1.92 to 2.16 Å, where Ag had 8 F at 2.50 Å (of which 2 F are now 2.76 to 2.89 Å away), and lies 0.4 Å off the site. At a charge of −1, with three unpaired electrons and 57% of the atoms' spin on one Co, it has 6 F at 1.94 to 2.13 Å, where Ag had 8 F at 2.50 Å (of which 2 F are now 2.87 Å away), and lies 0.3 Å off the site, and 2 F atoms have moved 0.7 Å towards the defect's site.", "Formation energy, not settled: 1.65 eV with the Fermi level in mid-gap (0.32 eV at the valence-band top and 0.99 eV at the conduction-band bottom), under the conditions of growth that favour the defect most, with chemical potentials, counted from the elements at 0 K, of −3.85 eV for Co and −1.42 eV for Ag, in equilibrium with elemental Au, solid CoF₃ and solid CoAu₂F₈ (structure by analogy).", "At a charge of 0 the defect can capture a hole from the valence-band top, which frees 1.39 eV. Its luminescence isn't settled, since its level (+1/0) turns on whether one of its orbitals moves with a band edge, which is in doubt, so these numbers are only for information. The atoms then move, by 9.9 amu^½ Å in mass-weighted distance, and give 0.51 eV to phonons, so the emission peaks at 0.88 eV. Of that relaxation, 0.09 eV is the correction for the cell's size, mostly for the ions' polarisation beyond it. The motion and its forces are only those within the cell. By the forces that set off that motion, the phonons' mean energy is 42 meV, and so the Huang–Rhys factor is 12. That makes the band 0.34 eV wide at half its height in the cold, and 0.42 eV at 300 K. The two states' parabolas cross 0.39 eV up, which is the classical barrier to capture without light. Any error in HSE06's gap passes into these energies.", "At a charge of +4, +3 and −2 at least one starting structure didn't settle, or rearranged the whole cell, and is left out. Where Co has a partly filled d or f shell, its levels are less sure, since r²SCAN misplaces such a shell. The spin isn't settled, since with five unpaired electrons the charge of −1 lies only about 0.05 eV higher than with three. At a charge of +2 a state with two unpaired electrons lay lowest in PBEsol, but had some of its charge in a band. So the one that was kept, with no unpaired electrons, may be an excited state, and that charge more stable than it seems."]}, "run_times": {"this_property": ["Our DFT code, r²SCAN single point, 2 runs (12 atoms): 8 s (75 k-points) and 9 s (245 k-points) on 4 vCPUs (AMD EPYC).", "Our DFT code, HSE06 single point with band energies (12 atoms, 5×5×5 k-mesh, bands at 1 k-point): 54 s on 16 vCPUs (AMD EPYC).", "Our DFT code, r²SCAN single point with band energies (12 atoms, 5×5×5 k-mesh, bands at 4 k-points): 8 s on 4 vCPUs (AMD EPYC).", "Our DFT code, r²SCAN DFPT Γ-point phonons, permittivity and Born charges with their ground state (12 atoms, 147 k-points, further k-points of its own for the field's response): 42 s on 16 vCPUs (AMD EPYC).", "pydefect, finite-size charge corrections, 34 runs: 2 to 6 s each on 4 vCPUs, summing to 88 s.", "Its runs, timed or not, include those on the perfect crystal, and any on an element, but not those behind its hull of competing phases."]}}